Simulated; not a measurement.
{"formula": "Na2TlNp3Te6", "space_group": "C2/m", "property": "effective masses", "method": {"name": "r²SCAN+rVV10 without spin–orbit coupling or phonons, as the bare bands' conductivity masses, averaged over each edge's carriers at 300 K", "program": "The DFT code and BoltzTraP2 26.3.1", "known_error": "We have no test on magnets or on f bands, whose masses depend strongly on the functional."}, "notes": ["A carrier's mass is the harmonic mean over directions.", "The distance to the next band is the least at one k-point, among the states within 0.1 eV of the edge.", "The moments are held in their order, which a real crystal may have lost at 300 K. Another order, even of nearly the same energy, can halve or double a heavy mass.", "Values are capped at 50 mₑ. A heavier mass is only rough, and the interpolation's noise can make it far too light.", "In reality an actinide's 5f bands are much changed by spin–orbit coupling and by correlation, which are left out, so the figures for any edge that is made of them are only a rough guide.", "The remaining notes are on the crystal's structure and ground state.", "A partly filled 5f shell has several states in r²SCAN, and a calculation can end in one that is up to 0.1 eV per atom above the lowest, with another gap and another ranking of the magnetic orders.", "The ground state's moments on neptunium are the spins alone, without the orbital moments that spin–orbit coupling brings. The real moments on neptunium, and their order, may be quite different, or they may vanish.", "The ground state's band edges weren't searched for again with spin–orbit coupling, so its gap with that may be too wide. The ground state's two gaps alone don't show whether spin–orbit coupling has inverted the bands.", "With moments on an open 5f shell, the gap in r²SCAN+rVV10 was typically one to two thirds of HSE06's in our tests, both without spin–orbit coupling, which may narrow them.", "With spin–orbit coupling a gap in r²SCAN+rVV10 is usually too narrow, unless the bands are inverted, so it needn't be nearer the real one than the gap without.", "r²SCAN+rVV10 can choose the wrong magnetic order, or give one to a crystal that really has none."], "caution": "Some of these results are doubtful; see the notes after them.", "structure": {"cell": {"a": 20.158, "b": 4.531, "c": 9.272, "beta": 105.31}, "sites": [["Na", "4i", 0.3322, 0, 0.6663], ["Tl", "2a", 0, 0, 0], ["Np", "2c", 0, 0, 0.5], ["Np", "4i", 0.3339, 0, 0.1692], ["Te", "4i", 0.1638, 0, 0.5895], ["Te", "4i", 0.1718, 0, 0.075], ["Te", "4i", 0.4966, 0, 0.264]], "relaxed_in": "r²SCAN+rVV10", "starting_structure": "a calculated one from the Alexandria database"}, "values": {"electron_mass_mₑ": 0.56, "electron_masses_by_direction_mₑ": {"along b": 0.25, "along c": 0.82, "normal to the bc plane": 11}, "electron_density_of_states_mass_mₑ": 0.97, "effective_density_of_conduction_states_at_300_K_per_cm3": 2.4e+19, "distance_to_the_next_conduction_band_of_its_spin_eV": 0.02, "hole_mass_mₑ": 0.56, "hole_masses_by_direction_mₑ": {"along b": 0.32, "along c": 0.44, "normal to the bc plane": "over 50"}, "hole_density_of_states_mass_mₑ": 0.84, "effective_density_of_valence_states_at_300_K_per_cm3": 1.9e+19, "distance_to_the_next_valence_band_of_its_spin_eV": 0.07}, "ground_state": {"method": "r²SCAN+rVV10", "program": "dft", "energy_above_hull_meV_per_atom": 8, "magnetic_order": "antiferromagnetic"}, "notes_on_the_results": {"notes": ["Spin–orbit coupling, which is left out, takes much of r²SCAN+rVV10's gap, so the real masses may be far from these, and even several times lighter.", "Holes: 0.32 mₑ along b, 0.44 along c and 6700 normal to the bc plane, with a harmonic mean of 0.56. Their density-of-states mass, with all bands and valleys, is 0.84 mₑ. At the edge's own wavevector, the next band of its spin lies 0.16 eV lower. Among the states within 0.1 eV of the edge, that vertical distance falls to about 0.07 eV.", "The gap of these bands, 0.76 eV, is well under HSE06's, 1.38, so a light band's mass is probably too light.", "The magnetic cell is twice as large as the crystal's primitive cell. That folds the bands, so the next band can be the same one, brought from another wavevector."]}, "run_times": {"this_property": ["r²SCAN+rVV10 single point with band energies, 7 runs (24 atoms, 48 k-points, spin-polarised): from 1.7 min (bands at 2 k-points) to 17 min (bands at 320 k-points) on 16 vCPUs, summing to 59 min.", "BoltzTraP2, band interpolation and Boltzmann transport (24 atoms, 28 bands, 558 irreducible k-points): 28 s on 4 vCPUs (AMD EPYC).", "Together these used 16 vCPU-hours."]}}